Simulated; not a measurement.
{"material": "amorphous Hf₅₁Nb₃₁Y₁₈ oxide", "family": "amorphous high-κ oxides", "design": {"base": "Hf", "second": "Nb", "second_percent": 31, "third": "Y", "third_percent": 18, "fourth": null, "fourth_percent": 0, "nitrogen": 0}, "nominal_atomic_percent": {"Hf": 16.64, "Nb": 10.11, "O": 67.37, "Y": 5.87}, "method": "One cell of this glass, which learned potentials quenched from the melt and DFT then relaxed. One cell's values scatter about the glass's. Springs kept the hot anions from pairing. So fast a quench leaves more disorder than a real glass has, and the composition may really crystallise or unmix. VASP then calculated the cells in r²SCAN+rVV10 at one k-point, without spin. A cell counts as relaxed if no force is over 0.15 eV/Å. A learned potential proposes how the ions follow a strain or a field, and directions in which it slides are pinned. That can leave one cell's modulus a fifth too high. The moduli are Voigt's averages, an upper bound. Neighbours are counted within 1.32 times the cation's usual distance to its three nearest anions, and their means are over the cations. The mean bond length averages each kind of bond's median. The formation energy is from the elements' crystals and molecules, whose runs had their own cutoff and k-meshes, with no correction. The electrons' responses are plain r²SCAN's. The spectrum is of independent electrons on a finer mesh, with the empty bands raised by HSE06's shift. Tauc's line is fitted where α is 30,000 to 200,000 per cm, and no gap is given where it ends well below the cells' lowest transitions. The index is at 633 nm, from ε∞ in a finite field, with that spectrum's dispersion.", "check_against_measurements": {"summary": "Against measurements on dense films and bulk glasses of oxides and oxynitrides, this method's mean error, and its root-mean-square error in a change, were: density 1% low and 5% (45 cases); Young's modulus 18% low and 21% (29 cases); index 1% high and 3% (34 cases); dielectric constant κ 3% low and 37% (76 cases); Tauc gap 13% low and 23% (31 cases, and 1 with no value). Over amorphous materials of all sorts, they were 1% high and 2% for 50 bond lengths, and 1% high and 13% for 53 coordination numbers. No formation energy or thermal conductivity was compared.", "properties": {"density": {"bar": "met", "least_change_taken_as_resolved": "12%"}, "Young's modulus": {"bar": "missed, with an error in a change of 21% (23% among films), against a bar of 11% and 64% for predicting no change", "least_change_taken_as_resolved": "26%"}, "refractive index": {"bar": "missed, with an error in a change of 4.1% among films, against a bar of 3.5% and 19% for predicting no change", "least_change_taken_as_resolved": "7%"}, "dielectric constant κ": {"bar": "missed, with an error in a change of 37% (45% among films), against a bar of 15% and 90% for predicting no change", "least_change_taken_as_resolved": "57%"}, "Tauc gap": {"bar": "missed, with an error in a change of 23%, against a bar of 9% and 39% for predicting no change", "least_change_taken_as_resolved": "26%"}, "mean bond length": {"bar": "missed, with an error in a change of 2.7% among films, against a bar of 2% and 22% for predicting no change", "least_change_taken_as_resolved": "4%"}, "mean coordination number": {"bar": "missed, with an error in a change of 13% (15% among films), against a bar of 10% and 69% for predicting no change", "least_change_taken_as_resolved": "17%"}}}, "atoms_in_the_cell": {"Hf": 17, "Nb": 11, "O": 69, "Y": 5}, "density_g_per_cm3": 7.453, "youngs_modulus_gpa": 134.778, "mean_coordination": 6.576, "mean_bond_length_angstrom": 2.128, "formation_energy_ev_per_atom": -3.456, "bulk_modulus_gpa": 91.795, "shear_modulus_gpa": 53.684, "failures": [], "structure_from_the_learned_potential": {"cubic_cell_side_angstrom": 10.871, "positions_angstrom": {"Hf": [[0.667, 5.446, 4.653], [8.199, 6.292, 2.868], [4.411, 7.009, 9.006], [1.159, 8.554, 8.942], [7.715, 7.021, 10.834], [9.528, 0.336, 1.911], [8.559, 3.262, 10.537], [0.736, 3.473, 2.017], [2.55, 6.655, 1.353], [8.929, 8.385, 7.583], [8.914, 3.45, 5.005], [2.948, 9.578, 3.233], [9.681, 5.094, 7.804], [6.551, 1.683, 2.453], [6.941, 6.141, 5.968], [6.369, 9.136, 3.134], [2.194, 3.981, 9.745]], "Nb": [[4.119, 1.244, 8.544], [4.098, 4.451, 6.806], [2.735, 7.694, 6.252], [7.49, 10.441, 9.876], [1.038, 1.083, 4.621], [5.53, 4.609, 0.402], [4.209, 9.657, 0.151], [4.641, 1.39, 4.914], [1.834, 0.897, 0.061], [10.646, 5.989, 10.589], [10.581, 8.566, 4.194]], "O": [[9.335, 3.212, 8.66], [2.986, 0.448, 4.447], [7.821, 4.989, 4.331], [2.45, 7.017, 8.373], [5.325, 5.539, 7.749], [7.841, 4.358, 6.774], [0.894, 7.353, 5.344], [2.371, 2.021, 9.103], [4.284, 5.545, 1.825], [10.093, 0.937, 4.009], [8.827, 1.878, 6.419], [1.101, 9.921, 4.221], [0.441, 1.351, 1.681], [4.838, 2.894, 7.94], [5.937, 6.445, 10.3], [3.6, 8.457, 4.771], [0.429, 4.765, 9.138], [9.968, 9.321, 2.632], [10.137, 4.031, 0.68], [4.983, 9.022, 9.329], [5.458, 2.959, 1.212], [3.575, 7.758, 0.006], [6.129, 10.326, 0.375], [9.025, 6.587, 6.571], [9.478, 6.636, 1.073], [5.247, 0.294, 3.271], [0.774, 1.302, 6.372], [5.922, 0.604, 8.774], [6.135, 1.234, 6.029], [1.63, 2.678, 3.795], [5.202, 2.72, 3.678], [8.246, 1.321, 9.516], [1.863, 9.075, 7.043], [3.693, 2.916, 5.591], [8.745, 5.472, 9.789], [10.595, 4.379, 6.105], [7.206, 5.191, 1.336], [2.228, 2.755, 0.632], [7.958, 8.509, 9.523], [4.594, 8.934, 2.064], [6.989, 7.806, 7.122], [9.434, 9.186, 5.53], [6.688, 3.7, 9.917], [8.274, 1.941, 1.273], [5.21, 5.201, 5.261], [10.052, 6.718, 3.711], [1.9, 7.94, 2.659], [7.73, 2.214, 3.96], [0.976, 7.466, 10.807], [1.435, 5.122, 0.55], [2.676, 5.567, 5.547], [1.797, 5.126, 2.966], [10.265, 4.04, 3.533], [2.604, 4.388, 7.827], [7.703, 10.691, 2.852], [10.455, 9.652, 8.28], [4.446, 7.824, 7.094], [3.964, 0.693, 10.475], [0.251, 0.903, 10.06], [8.868, 10.325, 0.242], [7.926, 10.281, 7.688], [6.426, 9.673, 5.046], [7.006, 7.334, 4.145], [2.273, 9.95, 9.877], [3.918, 4.97, 10.128], [7.336, 7.901, 1.739], [2.639, 10.502, 1.413], [3.878, 0.261, 7.031], [10.339, 7.084, 8.76]], "Y": [[7.119, 2.468, 7.842], [5.739, 9.651, 7.1], [3.843, 4.464, 3.721], [8.117, 0.238, 5.156], [10.174, 1.004, 8.08]]}}, "structure_relaxed_by_dft": {"cubic_cell_side_angstrom": 10.769, "positions_angstrom": {"Hf": [[0.678, 5.334, 4.617], [8.196, 6.125, 2.841], [4.394, 6.905, 8.929], [1.137, 8.547, 8.884], [7.676, 6.936, 10.715], [9.525, 0.363, 1.744], [8.418, 3.312, 10.502], [0.751, 3.559, 1.986], [2.514, 6.721, 1.404], [8.862, 8.304, 7.46], [8.837, 3.302, 4.921], [2.974, 9.6, 3.286], [9.561, 4.992, 7.702], [6.473, 1.536, 2.383], [6.865, 6.022, 5.896], [6.34, 8.982, 3.077], [2.157, 3.93, 9.582]], "Nb": [[3.92, 1.158, 8.452], [4.026, 4.412, 6.702], [2.66, 7.671, 6.239], [7.332, 10.299, 9.732], [1.006, 1.26, 4.564], [5.447, 4.535, 0.371], [4.193, 9.585, 0.164], [4.622, 1.325, 4.9], [1.809, 0.915, 0.206], [10.6, 5.995, 10.436], [10.618, 8.502, 4.066]], "O": [[9.242, 3.146, 8.659], [2.904, 0.695, 4.19], [7.738, 4.855, 4.294], [2.398, 6.981, 8.272], [5.309, 5.405, 7.668], [7.775, 4.244, 6.709], [0.91, 7.242, 5.354], [2.061, 1.903, 9.031], [4.241, 5.497, 1.763], [9.952, 1.15, 4.002], [8.793, 1.799, 6.437], [1.117, 9.97, 4.263], [0.633, 1.402, 1.943], [4.626, 2.806, 7.954], [5.882, 6.374, 10.234], [3.626, 8.535, 4.837], [0.417, 4.725, 8.999], [9.992, 9.305, 2.539], [10.127, 4.001, 0.59], [5.07, 8.924, 9.275], [5.417, 2.878, 1.167], [3.509, 7.704, 10.705], [6.006, 10.306, 0.49], [8.961, 6.488, 6.476], [9.447, 6.544, 1.062], [5.146, 0.126, 3.257], [0.819, 1.346, 6.333], [5.732, 0.548, 8.668], [6.119, 1.17, 6.005], [1.591, 3.018, 3.937], [5.119, 2.591, 3.588], [8.088, 1.263, 9.451], [1.854, 9.095, 7.003], [3.707, 2.863, 5.557], [8.684, 5.438, 9.651], [10.488, 4.243, 6.024], [7.261, 5.004, 1.231], [2.237, 2.787, 0.635], [7.922, 8.387, 9.401], [4.487, 8.731, 2.04], [6.933, 7.678, 7.058], [9.437, 9.061, 5.431], [6.577, 3.667, 9.744], [8.24, 1.948, 1.287], [5.159, 5.09, 5.154], [10.006, 6.665, 3.674], [1.804, 7.971, 2.769], [7.569, 2.116, 3.934], [0.952, 7.542, 10.768], [1.51, 5.178, 0.448], [2.686, 5.497, 5.447], [1.768, 5.228, 2.853], [10.078, 4.082, 3.39], [2.478, 4.304, 7.657], [7.697, 10.54, 2.779], [10.341, 9.645, 8.225], [4.42, 7.657, 7.029], [3.906, 0.79, 10.44], [0.045, 0.718, 10.405], [8.63, 10.142, 0.259], [7.772, 10.135, 7.597], [6.443, 9.528, 4.979], [6.967, 7.188, 4.094], [2.333, 9.966, 9.697], [3.904, 4.883, 9.938], [7.3, 7.745, 1.727], [2.596, 10.341, 1.39], [3.805, 0.28, 6.823], [10.287, 7.061, 8.66]], "Y": [[7.004, 2.389, 7.796], [5.652, 9.504, 6.968], [3.773, 4.347, 3.635], [8.108, 0.177, 5.132], [10.217, 1.112, 8.126]]}}, "run_times": ["melt and quench on the learned potential PET-MAD-S 1.6 (with VASP's single points, to correct its pressure), 6 runs (98 to 102 atoms): 7,016 to 7,883 s each on 4 vCPUs (AMD EPYC, Intel Xeon).", "r²SCAN+rVV10 relaxation in VASP, 6 runs (98 to 102 atoms): 342 to 1,866 s each on 16 vCPUs (AMD EPYC, Intel Xeon).", "r²SCAN response to a field in VASP, 4 runs (98 to 101 atoms): 1,507 to 2,991 s each on 16 vCPUs (AMD EPYC, Intel Xeon).", "r²SCAN+rVV10 force constants in VASP, 4 runs (98 to 101 atoms): 519 to 1,521 s each on 16 vCPUs (AMD EPYC, Intel Xeon).", "r²SCAN+rVV10 elastic constants in VASP, 6 runs (98 to 102 atoms): 825 to 1,731 s each on 16 vCPUs (AMD EPYC, Intel Xeon).", "HSE06 levels in VASP, 4 runs (98 to 101 atoms): 334 to 445 s each on 16 vCPUs (AMD EPYC).", "r²SCAN optical spectrum in VASP, 4 runs (98 to 101 atoms): 657 to 1,102 s each on 16 vCPUs (AMD EPYC, Intel Xeon)."]}